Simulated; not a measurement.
{"formula": "In2GeSe", "space_group": "I-42d", "property": "point defect", "of": {"defect": "Ge vacancy"}, "method": {"name": "HSE06 supercell at one k-point, with the atoms held where r²SCAN+rVV10 left them after a search in PBEsol, and corrected for its size", "program": "VASP 6.6.1, with our DFT code for the band gap and the permittivities, and pydefect 0.10.1 for the correction", "known_error": "Seven anion vacancies' levels were 0.5 eV from measured ones on average."}, "notes": ["A shallow level's depth isn't the hybrid's own, since the model takes its mass and permittivity from the study in r²SCAN."], "caution": "Some of these results are doubtful; see the notes after them.", "values": {"host_band_gap_eV": 0.49, "stable_charges": [2, 1, 0], "further_charges_may_be_stable": true, "transition_levels": [{"charges": "+2/+1", "above_valence_band_eV": 0.48, "below_conduction_band_eV": 0.01, "kind": "shallow donor"}, {"charges": "+1/0", "above_valence_band_eV": 0.49, "below_conduction_band_eV": 0.0, "kind": "shallow donor"}]}, "structure": {"cell": {"a": 6.122, "c": 12.458}, "sites": [["In", "8d", 0.2283, 0.25, 0.125], ["Ge", "4a", 0, 0, 0], ["Se", "4b", 0, 0, 0.5]], "relaxed_in": "r²SCAN+rVV10", "starting_structure": "a calculated one from the Alexandria database"}, "ground_state": {"method": "r²SCAN+rVV10", "program": "our DFT code", "energy_above_hull_meV_per_atom": 15, "magnetic_order": "none"}, "notes_on_the_results": {"notes": ["Charges from +4 to −4 were calculated, in a supercell of 48 atoms whose images lie 11.5 Å apart. There, at one mean-value k-point, away from Γ, VASP relaxed 24 defect structures with PBEsol, and then, with r²SCAN+rVV10, the best at each charge that the defect held. A relaxation stops, often at its first step in the second functional, once it is predicted to gain under 4 meV more in the first or 8 meV in the second, and that gain is counted. One that runs out of steps may have up to 50 meV left. The size correction (after Kumagai and Oba) uses a static permittivity of 15.5 to 17.1 by axis, from our DFT code's perturbation theory with r²SCAN. That functional gives this crystal a direct gap of only 0.24 eV, so the permittivity is a rough one, from a coarse k-mesh that avoids the points of high symmetry.", "VASP then ran HSE06 on five of the defect's structures and on the perfect cell, with the atoms held. Those are the states that were stable in r²SCAN or might become so, and the hybrid hasn't tested any other charge. The valence-band top is the perfect cell's highest level, moved by r²SCAN's step from its k-point to the true top, and the gap of 0.5 eV is HSE06's by our DFT code.", "As the Fermi level rises through the gap, the defect's charge goes from +2 to +1, then 0. (+2/+1) is shallow: no deeper state of its electron was found, and a hydrogen-like model with a calculated band mass of 0.053 free-electron masses binds it by roughly 0.011 eV. (+1/0) is shallow: no deeper state of its electron was found, and a hydrogen-like model with a calculated band mass of 0.053 free-electron masses binds it by under 0.01 eV. No negative state was found to be stable in the gap (though the crossing (+2/−1) lies only 0.12 eV inside the conduction band).", "Counting from the valence-band top, the study from r²SCAN+rVV10's energies, in the same gap, has (+2/0) at 0.36 eV.", "At a charge of +2, its 4 nearest In (at first 2.59 Å away) move by up to 0.7 Å outwards and 0.6 Å inwards.", "With so narrow a gap in r²SCAN the bands are far from parabolic, so the band mass is rough, and so is a shallow level's depth.", "The study in r²SCAN has these doubts, which the hybrid hasn't tested. With the Fermi level at the valence-band top, Se on Ge's site and a distant vacancy of Se together cost 0.7 eV less, so there this vacancy may turn into such a pair.", "The remaining notes are on the crystal's structure and ground state.", "In r²SCAN+rVV10, a gap as narrow as this crystal's is often half the real one, or less."]}, "run_times": {"this_property": ["Our DFT code, r²SCAN single point, 2 runs (8 atoms): 6 s (36 k-points) and 12 s (200 k-points) on 4 vCPUs (AMD EPYC).", "Our DFT code, r²SCAN single point with band energies, 4 runs (8 atoms): from 7 s (75 k-points, bands at 4 k-points) to 19 s (5×5×5 k-mesh, bands at 70 k-points) on 4 vCPUs, summing to 47 s.", "Our DFT code, HSE06 single point with band energies, 2 runs (8 atoms, 75 k-points): 56 s (bands at 1 k-point) and 68 s (bands at 3 k-points) on 16 vCPUs (AMD EPYC).", "Our DFT code, r²SCAN DFPT permittivity and Born charges with their ground state (8 atoms, 32 k-points): 7.5 min on 4 vCPUs (Intel Xeon 6975P-C).", "Our DFT code, r²SCAN DFPT Γ-point phonons with their ground state (8 atoms, 32 k-points): 12 min on 4 vCPUs (Intel Xeon 6975P-C).", "pydefect, finite-size charge corrections, 31 runs: 2 to 3 s each on 4 vCPUs (AMD EPYC), summing to 69 s.", "Its runs, timed or not, include those on the perfect crystal, and the semilocal search for the defect's structures."]}}